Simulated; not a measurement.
{"formula": "Fe4As5O13", "space_group": "P-1", "property": "orbital make-up of the electronic states", "method": {"name": "r²SCAN+U (U = 2.5 eV on Fe), with Löwdin's projections of the states", "program": "our DFT code", "known_error": "In our tests on eleven compounds of Cr to Ni, VASP's U, which acts on other orbitals than our DFT code's, gave the d states 1 to 9 points more of the valence edge, in one made the lowest empty state another band's, and moved the d states' centre up by up to 0.4 eV and the anion's p down by up to 0.6 in the five where those were compared, while another choice of orbitals often changes a share by 10 to 60% of itself."}, "notes": ["Our DFT code projects the states on free atoms' orbitals, made orthogonal by Löwdin's method, and our own script averages over energy, so counts and shares are approximate.", "A shell's centre is the mean energy of the middle 80% of its filled states, over all its element's atoms, and its marks are the means around their 10% and 90% points. Its count includes its share of the bonds, so a formally empty shell has one too.", "What a shell has below the lowest energy that is counted, as in the 2s bands of N, O and F, is left out, so its count can be short.", "Energies are from the valence-band top, and states are counted down to −12 eV, or −17 for As 4s. A shell may have gaps between its marks, so its centre is a mean and needn't be a level. Weight in a distant band can pull a mark far out, and the centre too.", "The U lowers the filled states of the shell that it acts on and raises the empty ones, so these figures depend on its size.", "The shares of the highest filled and the lowest empty state are means over any states that are degenerate with them. Those within 0.3 eV can differ, since a flatter band nearby can outweigh that state.", "The rest of the states lies in shells that aren't named, such as most elements' outer s, or in no orbital, as between the atoms. Most metals' empty p shells aren't projected on, so their neighbours' counts and shares take in part of that weight.", "The remaining notes are on the crystal's structure and ground state.", "In our tests on oxides, the gap in r²SCAN with a U missed measured ones by 0.5 eV on average, and was about as often too wide as too narrow.", "r²SCAN+U can choose the wrong magnetic order, or give one to a crystal that really has none."], "caution": "The crystal's structure or ground state is in some doubt; see the notes after the results.", "values": {"filled_shells": {"Fe 3d": {"electrons_per_atom": 5.8, "centre_eV": -5.95, "lower_mark_eV": -8.1, "upper_mark_eV": -1.7}, "As 4s": {"electrons_per_atom": 1.3, "centre_eV": -7.72, "lower_mark_eV": -11.5, "upper_mark_eV": -1.4}, "As 4p": {"electrons_per_atom": 1.7, "centre_eV": -4.6, "lower_mark_eV": -7.5, "upper_mark_eV": -1.4}, "O 2p": {"electrons_per_atom": 5.1, "centre_eV": -4.2, "lower_mark_eV": -8.0, "upper_mark_eV": -1.8}}, "shares_within_0.3_eV_of_the_valence_band_top_percent": {"Fe 3d": 91, "O 2p": 6, "As 4p": 2, "the rest": 1}, "shares_within_0.3_eV_of_the_conduction_band_bottom_percent": {"Fe 3d": 90, "O 2p": 6, "As 4p": 2, "the rest": 2}, "shares_of_the_highest_filled_state_percent": {"Fe 3d": 91, "O 2p": 6, "As 4p": 2, "As 4s": 1, "the rest": 1}, "shares_of_the_lowest_empty_state_percent": {"Fe 3d": 90, "O 2p": 6, "As 4p": 2, "the rest": 2}, "other_spins_edge_below_the_valence_band_top_eV": 0.58, "other_spins_edge_above_the_conduction_band_bottom_eV": 0.2, "top_and_bottom_have_opposite_spins": false}, "structure": {"cell": {"a": 9.02, "b": 9.176, "c": 9.186, "alpha": 94.13, "beta": 115.95, "gamma": 112.76}, "sites": [["Fe", "1a", 0, 0, 0], ["Fe", "1b", 0, 0, 0.5], ["Fe", "2i", 0.2669, 0.2016, 0.3827], ["Fe", "2i", 0.3494, 0.3835, 0.8035], ["Fe", "2i", 0.4687, 0.218, 0.106], ["As", "2i", 0.1008, 0.7962, 0.3008], ["As", "2i", 0.161, 0.838, 0.8317], ["As", "2i", 0.2138, 0.4303, 0.0968], ["As", "2i", 0.2962, 0.5506, 0.5399], ["As", "2i", 0.4681, 0.0965, 0.7384], ["O", "2i", 0.0052, 0.1493, 0.3546], ["O", "2i", 0.0186, 0.3665, 0.8914], ["O", "2i", 0.0936, 0.2059, 0.6855], ["O", "2i", 0.14, 0.9697, 0.222], ["O", "2i", 0.1435, 0.2388, 0.148], ["O", "2i", 0.2186, 0.0207, 0.9709], ["O", "2i", 0.2632, 0.0658, 0.5515], ["O", "2i", 0.2922, 0.5656, 0.734], ["O", "2i", 0.3659, 0.9177, 0.8007], ["O", "2i", 0.3724, 0.4105, 0.0378], ["O", "2i", 0.376, 0.3964, 0.5819], ["O", "2i", 0.4739, 0.2441, 0.8762], ["O", "2i", 0.4908, 0.2651, 0.371]], "relaxed_in": "r²SCAN+U (U = 2.5 eV on Fe)", "starting_structure": "a calculated one from the Materials Project"}, "ground_state": {"method": "r²SCAN+U", "program": "our DFT code", "energy_above_hull_meV_per_atom": 0, "magnetic_order": "ferrimagnetic", "kind_of_order_is_decided_in_this_method": false}, "notes_on_the_results": {"notes": ["The remaining notes are on the crystal's structure and ground state.", "The crystal's relaxation began in space group P1 with 44 atoms in the primitive cell, and ended within 0.03 Å of the higher symmetry of space group P-1.", "The magnetic order is undecided, since the lowest states are too close to rank with confidence.", "The electrons with a U may settle in several states, and this is the lowest that a search found in this cell."]}, "run_times": {"this_property": ["Our DFT code, r²SCAN+U single point with density of states (44 atoms, 48 k-points, 392-point k-mesh for the density of states, spin-polarised): 34 min on 16 vCPUs (Intel Xeon)."]}}